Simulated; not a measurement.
{"film": "amorphous In–Ga–Zn oxide (In:Ga:Zn = 1:2:1)", "defect": "one added H", "method": "Plane-wave PAW DFT in VASP 6.6.1, with the potentials In_d, Ga_d_GW, Zn, O and H, at 450 eV, in a periodic amorphous cell of about 72 metal atoms, made self-consistent at the one k-point (¼, ¼, ¼). Each run begins with a rough one in PBEsol, which in a charged cell gives a BRMIX warning, as it starts from neutral atoms. Every run is a single point at a structure that r²SCAN relaxed in our DFT code, in a cell that a learned potential had quenched. A defect's structure is a minimum from a search about one site. It needn't be the lowest there, nor its charge the stable one. The cell has one defect for about 100 O, and a uniform background cancels any charge. Its O are matched to the perfect film's by the least movement, which also names any vacant site, and a distance from the defect is from the nearest of that site and its H. The O K edge is the absorption of X-rays by one O's 1s electron, in the dipole approximation, as the mean of three polarisations. The cell is made self-consistent, without spin, with a whole 1s electron or half of one taken from that O and from the cell, in the meta-GGA r²SCAN or LAK. With that density held, the empty levels are found at four special k-points. A line's energy is its level, plus the cost in total energy of the whole hole in the same functional, plus one constant for each method, which puts crystalline ZnO's highest peak at 537.6 eV, the median of seven published spectra, which span 1.1 eV. Lines are Gaussians, 1 eV wide at half height, and there are no vibrations or excitations of a second electron. Everything is for 528 to 548 eV. The edge is where the cross-section first reaches 0.25 Mb, the mean energy is weighted by it, and a peak is a maximum that stands out by 3% of the highest. An initial-state shift is the depth of r²SCAN's 1s level with no hole, less the mean in the perfect cell. For that, the levels of the half of the atoms that lie furthest from the defect are aligned with the perfect cell's. The O is the hydroxyl's, or at a vacancy the one within 4 Å whose level the vacancy changes most, up or down. It's compared with the O at the same site of the perfect film. A film's spectrum would be the mean over all its O. The initial-state shifts aren't corrected for the charged defect's periodic images or background. In, Ga and Zn count as bonded to O within 2.65, 2.35 and 2.5 Å, and to H within 2.45, 2.2 and 2.25, and H to O within 1.3.", "film's_making": "The film is modelled by 8 cubic, periodic and stoichiometric cells of 171 atoms, with no surface and no hydrogen of their own. A learned potential cooled each from a melt, at 10 K/ps from 1,900 to 700 K, at no pressure. r²SCAN relaxed the cells to zero pressure, though a cube keeps a shear stress of about 1 GPa, and aged them: it put a vacancy (neutral, and +2) or a proton at each O, or a hydride beside each metal atom, relaxed, undid that and relaxed again, and kept any form that was over 0.04 eV lower with no O–O or metal–metal bond. A wider search can still find lower ones. A sputtered or ALD film isn't made so, and its structure may differ.", "known_errors": "At three sites in r²SCAN with a whole hole, a 3×3×3 mesh in place of the four k-points changed the cross-section by 1% on average, and moved the edge and peaks by at most 0.1 eV, though a faint peak can come or go. No larger cell was tried, and no second code has repeated a spectrum.", "lab_check": "Six measured peaks of crystalline β-Ga₂O₃, In₂O₃ and Mg(OH)₂ were compared with our nearest ones. On the scale that we had fixed beforehand, from the highest peaks of ZnO and MgO, r²SCAN's with a whole hole were 1.0 eV off on average, or 30% of the peaks' spacing, which misses our bar of 15%. That matched different peaks of MgO, so after seeing the spectra we set the scale here on ZnO alone. On it the miss is 0.5 eV (15%) with a whole hole in either functional, which is no fresh test. Half a hole does as well on the oxides, but gives no separate first peak in the hydroxide. The heights weren't checked, and we found no measured spectrum of a film like these or of a defect.", "series": "O K edges: added H atoms in amorphous In–Ga–Zn oxide (In:Ga:Zn = 1:2:1)", "cell": {"name": "cell 1, site 136", "atoms_with_no_defect": "In18 Ga36 Zn18 O99", "side_Å": 12.86, "film's_density_g/cm³": 5.66}, "charge": "+1", "hydrogen_is": "a hydroxyl", "atoms_within_4_Å_of_the_defect_or_described_below,_by_their_numbers_in_this_cell,_xyz_in_Å": "H 171: 0.00 0.00 0.00; O 139: 0.67 0.61 -0.38; O 136: -0.94 -1.51 0.59; Ga 37: 2.23 0.60 0.73; Ga 19: 0.60 0.34 -2.35; O 116: 0.37 -1.48 -2.05; Ga 48: 0.36 -1.72 2.00; Ga 43: -0.17 -2.65 -0.74; O 157: 2.05 -0.90 1.73; O 133: -1.30 1.98 1.82; O 155: -0.91 1.47 -2.63; Ga 45: -2.85 -1.39 0.06; Ga 51: 0.16 2.95 1.20; O 126: 1.76 2.14 1.60; O 149: -2.54 -1.25 -1.80; O 93: 1.33 -3.13 0.22; O 152: -0.41 -0.71 3.34; Zn 59: -2.84 1.91 0.69; O 86: 2.15 1.33 -2.58; O 147: -3.73 0.30 0.18; O 160: 0.13 3.72 -0.48; Zn 66: -2.58 0.40 -2.70; Ga 35: -0.95 3.19 -1.87; O 99: 3.87 0.61 -0.05", "about_this_form": ["The film doesn't go back once this defect is undone, so its changes include a lasting rearrangement."], "O": "atom 139", "is": "a hydroxyl's O", "neighbours_(and_how_many_O_each_metal_has)": "Ga at 1.92 Å (4 O), Ga at 1.99 Å (5 O); H at 0.981 Å", "from_the_defect_Å": 0.98, "in_the_perfect_film": "Ga at 1.85 Å (4 O), Ga at 1.89 Å (4 O), Ga at 1.91 Å (5 O)", "moved_from_there_Å": 0.6, "initial-state_shift_in_r²SCAN_eV": 0.61, "of_which_the_change_from_the_perfect_film_eV": 0.64, "absorption_in_the_perfect_film": {"cross-section_in_Mb_at_every_0.5_eV_from_528_eV": {"r²SCAN, whole hole": "0.00 0.00 0.00 0.00 0.00 0.00 0.00 0.01 0.02 0.06 0.15 0.34 0.67 1.00 1.01 0.87 0.87 0.88 0.98 1.25 1.25 1.19 1.12 0.89 0.73 0.63 0.54 0.48 0.39 0.30 0.26 0.24 0.25 0.27 0.30 0.33 0.34 0.34 0.35 0.36 0.36", "r²SCAN, half a hole": "0.00 0.00 0.00 0.00 0.00 0.00 0.01 0.02 0.04 0.08 0.16 0.30 0.53 0.73 0.74 0.73 0.79 0.82 0.90 1.15 1.38 1.44 1.43 1.33 1.17 1.02 0.89 0.72 0.54 0.42 0.36 0.33 0.33 0.36 0.39 0.40 0.39 0.39 0.42 0.43 0.41", "LAK, whole hole": "0.00 0.00 0.00 0.00 0.00 0.00 0.00 0.01 0.03 0.07 0.15 0.35 0.66 0.98 1.01 0.89 0.87 0.86 0.97 1.18 1.13 1.11 1.08 0.87 0.72 0.62 0.53 0.47 0.39 0.30 0.26 0.24 0.25 0.26 0.29 0.32 0.33 0.33 0.34 0.35 0.35"}, "peaks_in_eV_(and_Mb)": {"r²SCAN, whole hole": "534.7 (1.05), 537.7 (1.29)", "r²SCAN, half a hole": "538.6 (1.45)", "LAK, whole hole": "534.8 (1.04), 537.6 (1.19)"}, "edge_eV": {"r²SCAN, whole hole": 533.3, "r²SCAN, half a hole": 533.36, "LAK, whole hole": 533.29}, "mean_energy_eV": {"r²SCAN, whole hole": 538.96, "r²SCAN, half a hole": 539.52, "LAK, whole hole": 538.94}}, "absorption_with_the_defect": {"cross-section_in_Mb_at_every_0.5_eV_from_528_eV": {"r²SCAN, whole hole": "0.00 0.00 0.00 0.00 0.00 0.00 0.00 0.00 0.00 0.01 0.03 0.09 0.20 0.41 0.67 0.90 1.04 1.24 1.41 1.24 1.00 1.04 1.08 1.07 0.99 0.85 0.71 0.61 0.58 0.59 0.52 0.43 0.39 0.39 0.39 0.41 0.42 0.41 0.38 0.35 0.32", "r²SCAN, half a hole": "0.00 0.00 0.00 0.00 0.00 0.00 0.00 0.00 0.01 0.02 0.04 0.08 0.17 0.30 0.44 0.58 0.70 0.78 0.92 0.96 0.92 0.99 1.11 1.24 1.35 1.27 1.18 1.09 0.98 0.91 0.76 0.62 0.55 0.51 0.51 0.53 0.54 0.50 0.46 0.42 0.40", "LAK, whole hole": "0.00 0.00 0.00 0.00 0.00 0.00 0.00 0.00 0.00 0.01 0.03 0.09 0.18 0.38 0.66 0.89 1.08 1.29 1.39 1.19 0.97 1.01 1.05 1.02 0.93 0.79 0.68 0.59 0.57 0.59 0.55 0.46 0.40 0.38 0.38 0.40 0.41 0.42 0.39 0.35 0.32"}, "peaks_in_eV_(and_Mb)": {"r²SCAN, whole hole": "537.0 (1.41), 539.2 (1.08)", "r²SCAN, half a hole": "537.3 (0.97), 540.0 (1.35)", "LAK, whole hole": "536.9 (1.39), 538.9 (1.05)"}, "edge_eV": {"r²SCAN, whole hole": 534.15, "r²SCAN, half a hole": 534.32, "LAK, whole hole": 534.21}, "mean_energy_eV": {"r²SCAN, whole hole": 539.72, "r²SCAN, half a hole": 540.58, "LAK, whole hole": 539.74}}, "change_from_the_perfect_film_eV": {"edge": {"r²SCAN, whole hole": 0.85, "r²SCAN, half a hole": 0.96, "LAK, whole hole": 0.92}, "mean energy": {"r²SCAN, whole hole": 0.76, "r²SCAN, half a hole": 1.07, "LAK, whole hole": 0.79}}, "run_times": ["r²SCAN ground state, with core levels and field gradients, in VASP, 2 runs (171 to 172 atoms): 694 to 783 s each on 16 vCPUs (AMD EPYC, Intel Xeon).", "r²SCAN single point with a core hole, and its absorption at that density, in VASP, 2 runs (171 to 172 atoms): 1,943 to 2,232 s each on 16 vCPUs (AMD EPYC, Intel Xeon).", "r²SCAN single point with half a core hole, and its absorption at that density, in VASP, 2 runs (171 to 172 atoms): 2,706 to 2,872 s each on 16 vCPUs (AMD EPYC, Intel Xeon).", "LAK single point with a core hole, and its absorption at that density, in VASP, 2 runs (171 to 172 atoms): 1,983 to 2,144 s each on 16 vCPUs (AMD EPYC, Intel Xeon).", "LAK ground state, with core levels and field gradients, in VASP, 2 runs (171 to 172 atoms): 845 to 1,350 s each on 16 vCPUs (AMD EPYC, Intel Xeon)."]}